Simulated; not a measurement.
{"formula": "BaZnPF", "space_group": "P4/nmm", "property": "large polarons", "method": {"name": "r²SCAN, by Fröhlich's model and Feynman's solution of it, from the band masses, the Born charges and the vibrations at Γ", "program": "dft", "known_error": "In our tests on six simple semiconductors and halides, the electrons' coupling lay within 20% of the value that follows from measurements in five (listed by Devreese, arXiv:cond-mat/0004497) and was half of it in CuCl (whose measured phonon we took from memory), and holes, edges of d or f bands and compounds of Pb, Bi or Po weren't tested."}, "notes": ["Masses are in electron masses, at the polar phonons' energy from each band edge, and α is the Fröhlich coupling. The model leaves out short-range forces, which can trap a carrier whatever its α."], "caution": "Some of these results are doubtful; see the notes after them.", "structure": {"origin_choice": 2, "cell": {"a": 4.142, "c": 9.497}, "sites": [["Ba", "2c", 0.25, 0.25, 0.3312], ["Zn", "2a", 0.75, 0.25, 0], ["P", "2c", 0.25, 0.25, 0.8532], ["F", "2b", 0.75, 0.25, 0.5]], "relaxed_in": "r²SCAN", "starting_structure": "a measured one from the Crystallography Open Database"}, "values": {"electron_frohlich_coupling": 1.1, "electron_polaron_binding_meV": 41, "electron_polaron_mass_m_e": 0.32, "hole_frohlich_coupling": null, "hole_polaron_binding_meV": null, "hole_polaron_mass_m_e": null, "mean_longitudinal_polar_phonon_meV": 37}, "ground_state": {"method": "r²SCAN", "program": "dft", "energy_above_hull_meV_per_atom": 0, "magnetic_order": "none"}, "notes_on_the_results": {"notes": ["ε∞ is 6.39 and ε₀ is 15.9, and 1/ε∞ − 1/ε₀, as a mean over directions, is 0.0961. The longitudinal polar modes that screen most lie between 37 and 44 meV.", "Electrons, at Γ: the conductivity mass is 0.25, and α uses ⟨√m⟩² = 0.31. Summed over the polar modes, α is 1.10, and with a mean phonon of 37 meV the length √(ħ/2mω) is 18.4 Å. The polaron is bound by 40.8 meV, and its mass is 0.32. With the band's anisotropy, the coupling is taken to add to the polaron's mass as α = 1.30 would in a round band. By direction and band, the masses run from about 0.18 to 1.7 or more, so one mass stands for them only roughly.", "Holes, at Γ: their bands are flat in some direction, so they have no mass, and the model doesn't apply.", "With so narrow a calculated gap, ε∞ and a light band's mass can be far off, and the polarons' values with them.", "The remaining notes are on the crystal's structure and ground state.", "At its size, the gap in r²SCAN is typically 20 to 40% too narrow, by our tests, and can be under half the real one."]}, "run_times": {"this_property": ["r²SCAN DFPT Γ-point phonons, permittivity and Born charges with their ground state (8 atoms, 256 k-points, 1,024-point k-mesh for the field's response in a reduced basis): 1.7 min on 16 vCPUs (AMD EPYC).", "r²SCAN single point with band energies (8 atoms, 128 k-points, bands at 49 k-points): 13 s on 4 vCPUs (Intel Xeon).", "Together these used 28 vCPU-minutes."]}}